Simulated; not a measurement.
{"formula": "K2Pb2TeS2", "space_group": "C2/m", "property": "effective masses", "method": {"name": "r²SCAN+rVV10 without spin–orbit coupling or phonons, as the bare bands' conductivity masses, averaged over each edge's carriers at 300 K", "program": "The DFT code and BoltzTraP2 26.3.1", "known_error": "Without spin–orbit coupling, masses in compounds of Tl, Pb, Bi, Po or At can be far off, and in our tests on two lead chalcogenides were about four times the measured ones or more."}, "notes": ["A carrier's mass is the harmonic mean over directions.", "The distance to the next band is the least at one k-point, among the states within 0.1 eV of the edge.", "Spin–orbit coupling on its heavy atoms can change the masses markedly.", "Coordinates of k are in the reciprocal axes of the conventional cell.", "The remaining notes are on the crystal's structure and ground state.", "The ground state's two gaps alone don't show whether spin–orbit coupling has inverted the bands.", "Without spin–orbit coupling, the gap in r²SCAN+rVV10 of a compound of Pb, Bi or Po can be far wider than the real one, as it is in PbTe and Bi₂Te₃.", "With spin–orbit coupling a gap in r²SCAN+rVV10 is usually too narrow, unless the bands are inverted, so it needn't be nearer the real one than the gap without."], "structure": {"cell": {"a": 14.342, "b": 4.415, "c": 8.384, "beta": 112.26}, "sites": [["K", "4i", 0.4722, 0, 0.2861], ["Pb", "4i", 0.2176, 0, 0.2878], ["Te", "2a", 0, 0, 0], ["S", "4i", 0.1462, 0, 0.5363]], "relaxed_in": "r²SCAN+rVV10", "starting_structure": "a calculated one from the Alexandria database"}, "values": {"electron_mass_mₑ": 0.51, "electron_masses_by_direction_mₑ": {"at 14° from c": 0.29, "at 14° from the normal to the bc plane": 0.68, "along b": 1.1}, "electron_density_of_states_mass_mₑ": 0.59, "effective_density_of_conduction_states_at_300_K_per_cm3": 1.1e+19, "conduction_bottom_at": "zone-boundary point k = (0, 0, 0.5)", "distance_to_the_next_conduction_band_eV": 0.45, "hole_mass_mₑ": 0.86, "hole_masses_by_direction_mₑ": {"along b": 0.31, "at 25° from [101]": 4.1, "at 6° from [10−1]": 23}, "hole_density_of_states_mass_mₑ": 2.2, "effective_density_of_valence_states_at_300_K_per_cm3": 8.1e+19, "valence_top_at": "zone-boundary point k = (0, 0, 0.5)", "distance_to_the_next_valence_band_eV": 0.19}, "ground_state": {"method": "r²SCAN+rVV10", "program": "dft", "energy_above_hull_meV_per_atom": 134, "magnetic_order": "none"}, "run_times": {"this_property": ["r²SCAN+rVV10 single point with band energies (7 atoms, 45 k-points, bands at 64 k-points): 19 s on 4 vCPUs (Intel Xeon).", "r²SCAN+rVV10 single point with band energies, 5 runs (7 atoms, 45 k-points): from 6 s (bands at 102 k-points) to 17 s (bands at 320 k-points) on 16 vCPUs (Intel Xeon), summing to 56 s.", "BoltzTraP2, band interpolation and Boltzmann transport (7 atoms, 3 bands, 664 irreducible k-points): 37 s on 4 vCPUs (AMD EPYC).", "Together these used 19 vCPU-minutes."]}}